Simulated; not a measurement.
{"formula": "Gd(NO3)(OH)2", "space_group": "P2_1", "property": "an insulator's band gap by Slater's half-occupation idea, a semilocal stand-in for GW", "method": {"name": "the DFT-1/2 method, starting from the crystal as relaxed in r²SCAN+rVV10", "program": "VASP 6.6.1; Quantum ESPRESSO 7.5 for the free atoms' tabulated potentials", "run_in": "PBEsol-1/2", "in_general": "Ferreira, Marques and Teles's method (2008) adds to PBEsol the change in an atom's potential on losing half an electron, cut off to give the widest gap. It is self-consistent, without spin–orbit coupling. Against Tran and Blaha's measured gaps (2017), ours average 0.3 eV too wide for 32 semiconductors (at worst 1.0), and too narrow for five wide-gap oxides (0.5), seven wide-gap halides (1.0), and copper(I) oxide and halides (0.9). Quantum ESPRESSO's atomic code gives that change in the potential, and VASP the levels. Our own scripts trim the change, add it to the PAW data, choose the shells and radii, and find the band edges.", "caveats": ["The method is poor for magnets. In our tests the gaps of Fe₂O₃, MnO and NiO lay 0.6, 1.6 and 3.3 eV under the measured ones, Cr₂O₃'s wasn't widened, and CoO's and EuO's stayed closed. Both spins have the same correction here, but Doumont, Tran and Blaha (2019) did little better on the first five with one that depends on the spin. It can also err the other way: ferromagnetic GdN got a least direct gap of 1.9 eV, for a measured optical gap of 0.9 (Trodahl et al., 2007).", "Its base functional and its rule for d shells were kept here partly because the alternatives overshot measured gaps further, and this crystal may have been among those compared."]}, "notes": ["The method is poor for magnets. In our tests the gaps of Fe₂O₃, MnO and NiO lay 0.6, 1.6 and 3.3 eV under the measured ones, Cr₂O₃'s wasn't widened, and CoO's and EuO's stayed closed. Both spins have the same correction here, but Doumont, Tran and Blaha (2019) did little better on the first five with one that depends on the spin. It can also err the other way: ferromagnetic GdN got a least direct gap of 1.9 eV, for a measured optical gap of 0.9 (Trodahl et al., 2007)."], "caution": "Some of these results are doubtful; see the notes after them.", "structure": {"cell": {"a": 6.245, "b": 3.71, "c": 7.663, "beta": 97}, "sites": [["Gd", "2a", 0.2362, 0, 0.4059], ["N", "2a", 0.28, 0.3772, 0.0686], ["H", "2a", 0.0999, 0.9968, 0.7613], ["H", "2a", 0.3337, 0.4795, 0.6909], ["O", "2a", 0.0229, 0.0049, 0.6437], ["O", "2a", 0.1546, 0.115, 0.0773], ["O", "2a", 0.3138, 0.5116, 0.9296], ["O", "2a", 0.3742, 0.4974, 0.2146], ["O", "2a", 0.3766, 0.4942, 0.574]], "relaxed_in": "r²SCAN+rVV10", "starting_structure": "a measured one from the Crystallography Open Database"}, "values": {"band_gap_in_PBEsol-1/2_in_eV": 3.92, "excess_of_the_least_direct_gap_over_the_band_gap_in_PBEsol-1/2_in_eV": 0}, "notes_on_the_results": {"notes": ["Band gap in PBEsol-1/2, by VASP, on the structure and in the magnetic order that r²SCAN+rVV10 gave: 3.92 eV, direct. That is in the zone of the magnetic cell, which is twice as large as the crystal's primitive cell and folds its bands.", "In plain PBEsol, the valence top's projection on the atoms' orbitals is 94% O p. Gd 4f held at least a quarter of the top at a later stage, once another shell had been corrected. Half an electron was taken from each of O 2p and Gd 4f.", "The radii were scanned on a coarser k-mesh, where plain PBEsol gives a gap of 3.42 eV. Each shell was scanned with the other kept shells corrected. With O 2p's potential cut off at 1.27, 1.48 and 1.73 Å, the gap is 3.63, 3.80 and 3.23 eV, against 2.05 without it, so 1.42 Å was taken, at the peak of a curve through those. With Gd 4f's potential cut off at 0.43, 0.50 and 0.59 Å, the gap is 3.88, 3.92 and 3.89 eV, against 3.08 without it, so 0.50 Å was taken.", "With the correction, the projection is 83% O p and 13% Gd f at the valence top, and 46% N p and 43% O p at the conduction bottom. Both edges have much O p in them. The correction lowers all of a shell's orbitals alike, so the method is unreliable for such a gap.", "Band gap in r²SCAN+rVV10 itself, by our DFT code in the ground state: 4.11 eV, direct.", "Moments within atomic spheres in PBEsol-1/2: Gd 6.87 μB (r²SCAN+rVV10 has 6.89)."], "on_the_method": {"caveats": ["With the correction, the projection is 83% O p and 13% Gd f at the valence top, and 46% N p and 43% O p at the conduction bottom. Both edges have much O p in them. The correction lowers all of a shell's orbitals alike, so the method is unreliable for such a gap."]}}, "run_times": {"this_calculation": ["VASP, PBEsol-1/2 ground state and band-edge search, with the coarser runs that choose the correction (36 atoms, 36 k-points, spin-polarised): 3.0 h on 16 vCPUs (AMD EPYC)."]}}